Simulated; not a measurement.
{"formula": "Eu3Sb4S9", "space_group": "Pnma", "property": "formation and cohesive energy", "units": {"formation energy": "eV per atom", "cohesive energy": "eV per atom"}, "notes": ["The measured volume is a single paper's, mostly at room temperature, and other papers' can differ from it by 1 or 2%.", "These energies are for 0 K, without zero-point motion, and without spin–orbit coupling unless their method names it.", "The starting structure is a measured one from the Crystallography Open Database, with 64 atoms in the primitive cell.", "Each ground state has the lowest of a few collinear magnetic orders, which needn't be the real crystal's.", "A method without structure_from relaxed the crystal itself. Its time sums all of its runs on this crystal, with any search of magnetic orders. A method with structure_from starts from that ground state, whose runs its time leaves out, and so does one with relaxed_again_from, which then relaxes the crystal by its own method. Runs on elements and free atoms, which many crystals share, are mostly left out too. Machines differ, so like runs' times can differ severalfold. K-points are counted before symmetry."], "notes_on_several_methods": [{"methods": ["LDA", "BLYP", "PBE", "PBEsol", "revPBE", "RPBE", "PBE+D3", "revPBE+D3", "r²SCAN", "r²SCAN+D3", "r²SCAN+rVV10", "r²SCAN+rVV10, corrected for spin–orbit coupling", "r²SCAN, corrected for spin–orbit coupling"], "note": "The ground state's runs didn't search the filling of the open d or f shell, so a state of lower energy, perhaps with a gap, may have been missed."}], "calculated": {"the local density approximation": [{"method": "LDA", "program": "our DFT code", "notes": ["Its PAW files were made for PBE, and in tests two programs' LDA formation energies typically differed by 0.01 eV per atom, and by 0.02 in oxides."], "values": {"formation energy": -1.072}, "volume_above_measured_percent": -10.0, "magnetic_order": "ferromagnetic, undecided", "vCPU_hours": 35, "longest_run": "Our DFT code, LDA single point (64 atoms, 84 k-points, spin-polarised): 23 min on 16 vCPUs (Intel Xeon)"}], "GGAs": [{"method": "BLYP", "program": "our DFT code", "caution": "Some of these results are doubtful; see the notes after them.", "values": {"formation energy": -0.977}, "volume_above_measured_percent": 11.4, "magnetic_order": "ferromagnetic, undecided", "vCPU_hours": 66, "longest_run": "Our DFT code, BLYP relaxation (64 atoms, 28 k-points, spin-polarised, 13 steps): 16 min on 16 vCPUs (AMD EPYC)", "notes_on_the_results": {"notes": ["Its relaxation moved far from the starting structure, so its bonding may differ from the real crystal's."]}}, {"method": "PBE", "program": "our DFT code", "values": {"formation energy": -0.983}, "volume_above_measured_percent": 0.7, "magnetic_order": "ferromagnetic, undecided", "vCPU_hours": 29, "longest_run": "Our DFT code, PBE single point (64 atoms, 72 k-points, spin-polarised): 5.3 min on 16 vCPUs (AMD EPYC)"}, {"method": "PBEsol", "program": "our DFT code", "values": {"formation energy": -1.038}, "volume_above_measured_percent": -6.9, "magnetic_order": "ferromagnetic, undecided", "vCPU_hours": 36, "longest_run": "Our DFT code, PBEsol single point (64 atoms, 84 k-points, spin-polarised): 7.5 min on 16 vCPUs (AMD EPYC)"}, {"method": "revPBE", "program": "our DFT code", "caution": "Some of these results are doubtful; see the notes after them.", "values": {"formation energy": -0.917}, "volume_above_measured_percent": 6.9, "magnetic_order": "ferromagnetic, undecided", "vCPU_hours": 27, "longest_run": "Our DFT code, revPBE relaxation (64 atoms, 28 k-points, spin-polarised, 9 steps): 10 min on 16 vCPUs (Intel Xeon)", "notes_on_the_results": {"notes": ["Its relaxation moved far from the starting structure, so its bonding may differ from the real crystal's."]}}, {"method": "RPBE", "program": "our DFT code", "caution": "Some of these results are doubtful; see the notes after them.", "values": {"formation energy": -0.909}, "volume_above_measured_percent": 9.1, "magnetic_order": "ferromagnetic, undecided", "vCPU_hours": 28, "longest_run": "Our DFT code, RPBE relaxation (64 atoms, 28 k-points, spin-polarised, 11 steps): 7.9 min on 16 vCPUs (Intel Xeon)", "notes_on_the_results": {"notes": ["Its relaxation moved far from the starting structure, so its bonding may differ from the real crystal's."]}}], "GGAs with dispersion forces": [{"method": "PBE+D3", "program": "our DFT code", "values": {"formation energy": -1.075}, "volume_above_measured_percent": -6.1, "magnetic_order": "ferromagnetic, undecided", "vCPU_hours": 34, "longest_run": "Our DFT code, PBE+D3 single point (64 atoms, 84 k-points, spin-polarised): 5.5 min on 16 vCPUs (Intel Xeon)"}, {"method": "revPBE+D3", "program": "our DFT code", "values": {"formation energy": -1.113}, "volume_above_measured_percent": -8.2, "magnetic_order": "ferromagnetic, undecided", "vCPU_hours": 29, "longest_run": "Our DFT code, revPBE+D3 single point with band energies (64 atoms, 84 k-points, bands at 54 k-points, spin-polarised): 7.5 min on 16 vCPUs (Intel Xeon)"}], "meta-GGAs": [{"method": "r²SCAN", "program": "our DFT code", "values": {"formation energy": -1.123, "cohesive energy": 3.83}, "volume_above_measured_percent": -0.6, "magnetic_order": "ferromagnetic, undecided", "vCPU_hours": 555, "longest_run": "Our DFT code, r²SCAN single point, with its SCF unconverged (64 atoms, 24 k-points, spin-polarised, light settings): 4.3 h on 32 vCPUs (AMD EPYC)"}, {"method": "r²SCAN+D3", "program": "our DFT code", "values": {"formation energy": -1.157}, "volume_above_measured_percent": -3.5, "magnetic_order": "ferromagnetic, undecided", "vCPU_hours": 2453, "longest_run": "Our DFT code, r²SCAN+D3 single point (64 atoms, 28 k-points, spin-polarised, light settings): 6.5 h on 32 vCPUs (Intel Xeon)"}, {"method": "r²SCAN+rVV10", "program": "our DFT code", "values": {"formation energy": -1.153, "cohesive energy": 4.03}, "volume_above_measured_percent": -3.2, "magnetic_order": "ferromagnetic, undecided", "vCPU_hours": 3578, "longest_run": "Our DFT code, r²SCAN+rVV10 relaxation (64 atoms, 28 k-points, spin-polarised, 14 steps): 5.4 h on 32 vCPUs (AMD EPYC)"}, {"method": "r²SCAN+rVV10, corrected for spin–orbit coupling", "program": "our DFT code", "structure_from": "r²SCAN+rVV10", "spin_orbit_shift_from": {"formation energy": "r²SCAN+rVV10+SOC in our DFT code"}, "values": {"formation energy": -1.151}, "vCPU_hours": 74, "longest_run": "Our DFT code, r²SCAN+rVV10+SOC single point with density of states (64 atoms, 14 k-points, 112-point k-mesh for the density of states): 4.6 h on 16 vCPUs (Intel Xeon)"}, {"method": "r²SCAN, corrected for spin–orbit coupling", "program": "our DFT code", "structure_from": "r²SCAN", "spin_orbit_shift_from": {"formation energy": "r²SCAN+SOC in our DFT code"}, "values": {"formation energy": -1.12}, "vCPU_hours": 86, "longest_run": "Our DFT code, r²SCAN+SOC single point with density of states (64 atoms, 14 k-points, 112-point k-mesh for the density of states): 5.4 h on 16 vCPUs (AMD EPYC)"}], "hybrid functionals": [{"method": "HSE06", "program": "our DFT code", "values": {"formation energy": -1.047}, "volume_above_measured_percent": 0.9, "magnetic_order": "ferromagnetic, undecided", "vCPU_hours": 1789, "longest_run": "Our DFT code, r²SCAN single point, with its SCF unconverged (64 atoms, 72 k-points, spin-polarised): 5.2 h on 16 vCPUs (Intel Xeon)", "notes_on_the_results": {"notes": ["Its formation energy is from distorted bcc Eu (space group Cmme, antiferromagnetic in the lowest state that our search found in HSE06), rhombohedral Sb (space group R-3m) and orthorhombic S₈ (space group Fddd)."]}}, {"method": "HSE06+D3", "program": "our DFT code", "values": {"formation energy": -1.154}, "volume_above_measured_percent": -7.0, "magnetic_order": "ferromagnetic, undecided", "vCPU_hours": 4908, "longest_run": "Our DFT code, r²SCAN+rVV10 single point, with its SCF unconverged (64 atoms, 72 k-points, spin-polarised): 15 h on 32 vCPUs (AMD EPYC)", "notes_on_the_results": {"notes": ["Its formation energy is from distorted bcc Eu (space group Cmme, antiferromagnetic in the lowest state that our search found in HSE06+D3), rhombohedral Sb (space group R-3m) and orthorhombic S₈ (space group Fddd)."]}}, {"method": "HSEsol", "program": "our DFT code", "values": {"formation energy": -1.089}, "volume_above_measured_percent": -4.1, "magnetic_order": "ferromagnetic, undecided", "vCPU_hours": 2581, "longest_run": "Our DFT code, r²SCAN single point, with its SCF unconverged (64 atoms, 72 k-points, spin-polarised): 5.2 h on 16 vCPUs (Intel Xeon)", "notes_on_the_results": {"notes": ["Its formation energy is from distorted bcc Eu (space group Cmme, antiferromagnetic in the lowest state that our search found in HSEsol), rhombohedral Sb (space group R-3m) and orthorhombic S₈ (space group Fddd)."]}}, {"method": "PBE0", "program": "our DFT code", "values": {"formation energy": -1.057}, "volume_above_measured_percent": 0.9, "magnetic_order": "ferromagnetic, undecided", "vCPU_hours": 1789, "longest_run": "Our DFT code, r²SCAN single point, with its SCF unconverged (64 atoms, 72 k-points, spin-polarised): 5.2 h on 16 vCPUs (Intel Xeon)", "notes_on_the_results": {"notes": ["Its formation energy is from distorted bcc Eu (space group Cmme, antiferromagnetic in the lowest state that our search found in PBE0), rhombohedral Sb (space group R-3m) and orthorhombic S₈ (space group Fddd)."]}}, {"method": "r²SCAN0", "program": "our DFT code", "values": {"formation energy": -1.141}, "volume_above_measured_percent": 0.2, "magnetic_order": "ferromagnetic, undecided", "vCPU_hours": 1777, "longest_run": "Our DFT code, r²SCAN single point, with its SCF unconverged (64 atoms, 72 k-points, spin-polarised): 5.2 h on 16 vCPUs (Intel Xeon)", "notes_on_the_results": {"notes": ["Its formation energy is from distorted bcc Eu (space group Cmme, antiferromagnetic in the lowest state that our search found in r²SCAN0), rhombohedral Sb (space group R-3m) and orthorhombic S₈ (space group Fddd)."]}}, {"method": "r²SCANh", "program": "our DFT code", "values": {"formation energy": -1.13}, "volume_above_measured_percent": 0.0, "magnetic_order": "ferromagnetic, undecided", "vCPU_hours": 1915, "longest_run": "Our DFT code, r²SCAN single point, with its SCF unconverged (64 atoms, 72 k-points, spin-polarised): 5.2 h on 16 vCPUs (Intel Xeon)", "notes_on_the_results": {"notes": ["Its formation energy is from distorted bcc Eu (space group Cmme, antiferromagnetic in the lowest state that our search found in r²SCANh), rhombohedral Sb (space group R-3m) and orthorhombic S₈ (space group Fddd)."]}}, {"method": "HSE06, corrected for spin–orbit coupling", "program": "our DFT code", "structure_from": "HSE06", "spin_orbit_shift_from": {"formation energy": "r²SCAN+SOC in our DFT code"}, "values": {"formation energy": -1.043}, "vCPU_hours": 43, "longest_run": "Our DFT code, r²SCAN+SOC single point with density of states (64 atoms, 14 k-points, 112-point k-mesh for the density of states): 2.7 h on 16 vCPUs (AMD EPYC)", "notes_on_the_results": {"notes": ["Its formation energy is from distorted bcc Eu (space group Cmme, antiferromagnetic in the lowest state that our search found in HSE06), rhombohedral Sb (space group R-3m) and orthorhombic S₈ (space group Fddd)."]}}]}, "without_a_value": [{"methods": ["B3LYP in our DFT code"], "why": "It ran, and gave no value of this that we count. Its report says: Elemental Sb couldn't be calculated in B3LYP, so there is no formation energy."}, {"methods": ["r²SCAN+D4 in our DFT code", "AM05 in VASP", "BEEF-vdW in VASP", "vdW-DF2 in VASP", "rev-vdW-DF2 in VASP", "optB86b-vdW in VASP", "optB88-vdW in VASP", "vdW-DF-cx in VASP", "vdW-DF3-opt2 in VASP", "rVV10 in VASP", "LAK in VASP", "PBEsol in VASP", "r²SCAN in VASP", "r²SCAN in ABINIT", "PBE in VASP"], "why": "It gave no result. It was stopped before it finished."}, {"methods": ["SCAN in VASP"], "why": "Our set-up doesn't run it."}, {"methods": ["revTPSS in VASP"], "why": "Our set-up doesn't run it."}, {"methods": ["MS2 in VASP"], "why": "Our set-up doesn't run it."}, {"methods": ["r²SCAN-L in VASP"], "why": "Our set-up doesn't run it."}, {"methods": ["OFR2 in VASP"], "why": "Our set-up doesn't run it."}]}